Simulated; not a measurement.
{"step": "AlH(Me-amd)* → Al(Me-amd)* + H*", "abbreviations": {"Me-amd": "N,N'-dimethylacetamidinate, C4H9N2"}, "face": "Ru(0001)", "about": "Part of a network of reactions for the thermal atomic layer deposition of Ru on itself. The slab was cut from the crystal at rev-vdW-DF2's lattice (a = 2.711, c = 4.276 Å), and is 6.4 Å thick, with its lowest 50% of atoms held. In rev-vdW-DF2's tests of this slab with Cl, CO and an adatom, a finer k-mesh than the energies' moved an energy of adsorption by up to 0.01 eV (0.5%), a wider cell (where the site was the same) by 0.01 eV (0.6%), and more held layers by 0.07 eV (3.3%), where the percentages are of those energies' mean size.", "method": "Plane-wave PAW DFT in our DFT code. rev-vdW-DF2 made the structures and vibrations, from starts that learned potentials proposed, and r²SCAN+rVV10, optB88-vdW and RPBE are single points on those structures. optB88-vdW is close kin to rev-vdW-DF2, so their agreement shows little, and RPBE has no dispersion, so it binds large fragments too weakly. A star marks what is adsorbed. Each fragment is alone in its cell on a clean face, where a film that grows is crowded and rough. Energies are electronic, with no zero-point energy unless they say so. The slab is Ru64, with its lowest 32 atoms held, in a cell of 1.02 nm² by 25 Å, with a dipole correction. Its k-mesh is 2×2 shifted for structures and 3×3 shifted for energies, which are extrapolated from a Gaussian smearing of 0.2 eV. Each energy had a search for lower electronic states. rev-vdW-DF2's also tested for a magnet, and the other methods have spin only where it found one. Wavenumbers are with the slab held still, so by the reduced mass the stretch of a bond to one of its atoms is too low, by up to about half where that atom is much the lighter. Reactants and products are each at their lowest found, and apart, from runs that aren't among those timed here. Atoms count as bonded within 1.22 times the sum of their covalent radii plus 0.1 Å, and hollows of different stacking aren't told apart.", "search": "The learned potential PET-MAD began 18 scans and 40 guesses with the bonds half made, and refined the lowest, which it also tried at 24 other places. Another learned potential climbed from 32 copies of the lowest tops. DFT tried 3 of the lowest paths, and a lower one may exist. Moves between sites and conformers are taken to be faster than the step. One calculator jumped between all these structures, which is the likely cause of any warning on its trajectory's energy.", "known_errors": ["Against 15 barriers of small molecules on Ru, Rh, Ir and NiAl, derived from measurements (three are those of functionals that match molecular beams, one of them RPBE), the mean absolute error was 0.41 eV (46% of the mean size) in rev-vdW-DF2, 0.50 (55%) in r²SCAN+rVV10, 0.35 (39%) in optB88-vdW and 0.16 (18%) in RPBE. On average rev-vdW-DF2 put the 7 from the gas 0.56 eV (77%) too low, the 5 splittings on the surface 0.29 eV (31%) too low and the 3 recombinations 0.28 eV (22%) too high. In rev-vdW-DF2, 29 differences between them of over 0.2 eV (0.87 on average) were 58% off, and 86% had the right sign. So rev-vdW-DF2 missed our pass mark (0.2 eV and 25%, with differences under 50% off and 85% right in sign). RPBE met it. Trends between faces are barely tested. No measured case had a halogen, a precursor or a large ligand, or was on Mo or a silicide.", "In all 26 whole reactions that were checked against tabulated enthalpies (of metal halides, carbonyls and RuO₄), all four methods put the way from the gaseous precursor to the film too far uphill, by a mean 1.6 to 1.9 eV a molecule (47% to 57% of the mean size). Their spread doesn't show this error, and how it's shared among the steps is unknown.", "A random 162 steps were searched again on PET-MAD alone, about three times as hard and from another seed. In rev-vdW-DF2 its top was over 0.1 eV lower (about 14% of a typical barrier) in 24, and that much higher in 11. Only 10 of the lower ones were converged saddles that lead to the products, and those were at most 0.5 eV lower.", "As a test of the program alone, VASP made r²SCAN+rVV10 single points on the same structures for 1099 steps of smaller fragments without spin. Its barriers differed from our DFT code's by a mean 0.004 eV (0.6% of their mean size), and by at most 0.03."], "outcome": "The top is a saddle that was converged on DFT's forces, with a negative curvature along its mode. DFT relaxations from its two sides gave the structures before and after it. Those could stop at 0.05 eV/Å, so either may be a shelf and no true minimum.", "top_above_the_reactants_eV": {"rev-vdW-DF2": 0.1, "r²SCAN+rVV10": 0.12, "optB88-vdW": 0.12, "RPBE": 0.07, "range": "0.05 eV, 49% of their mean size (0.02 eV without RPBE)"}, "reaction_energy_eV": {"rev-vdW-DF2": -0.15, "r²SCAN+rVV10": -0.18, "optB88-vdW": 0.0, "RPBE": 1.06, "range": "1.24 eV, 357% of their mean size (0.18 eV without RPBE)", "signs": "differ, but only by RPBE's"}, "rates": {"about": "By transition-state theory, at kT/h over the highest in free energy of the top and the two sides, with no tunnelling, diffusion or count of equivalent paths. Where two fragments meet, a constant is per site, and is to be multiplied by both coverages. The adsorbate's atoms vibrate harmonically on a rigid slab, with imaginary modes and those under 50 cm⁻¹ raised to that, which understates the entropy of what is loosely bound.", "°C": [200, 300, 400], "forward": {"rev-vdW-DF2_zero_point_change_to_the_top_eV": -0.07, "rev-vdW-DF2_prefactor_over_the_top_at_300_°C_per_s": "2.1e+13", "log10_rate_constant_per_s": {"rev-vdW-DF2": [11.6, 11.2, 11.0], "r²SCAN+rVV10": [11.9, 11.5, 11.2], "optB88-vdW": [10.0, 9.9, 9.9], "RPBE": [-1.3, 0.6, 2.0], "range": [13.2, 10.9, 9.2], "range_without_RPBE": [1.9, 1.6, 1.3]}}, "backward": "In every method its free energy only falls, so it's at the theory's ceiling of kT/h, about 1e13 per s."}, "in_rev-vdW-DF2": {"apart": {"AlH(Me-amd)*": "Al to 3 Ru; H to 1 Ru", "Al(Me-amd)*": "Al to 3 Ru; N to 1 Ru (×2); C to 1 Ru", "H*": "H to 3 Ru"}, "along_the_path": {"before": {"eV_against_the_top_on_the_structures_mesh": -0.09, "parting_Al1–H17_Å": 1.89, "bonded": "Al to 3 Ru; H to 1 Ru"}, "top": {"eV_against_the_top_on_the_structures_mesh": 0.0, "parting_Al1–H17_Å": 2.46, "bonded": "Al to 3 Ru; H to 1 Ru"}, "after": {"eV_against_the_top_on_the_structures_mesh": -0.09, "parting_Al1–H17_Å": 3.11, "bonded": "Al to 3 Ru; H to 3 Ru"}}, "at_the_top": {"bonds_to_the_slab_Å": {"Al1–Ru(s)": [2.45, 2.66, 2.66], "H17–Ru(s)": [1.69]}, "own_bonds_Å": {"Al1–N6": 1.93, "C2–N6": 1.44, "Al1–C7": 2.35, "N6–C7": 1.34, "C7–C8": 1.49, "Al1–N12": 1.93, "C7–N12": 1.34, "N12–C13": 1.44}, "bader_charge_e": 0.91, "bader_charges_e": {"Al1": 1.98, "C2": 0.37, "N6": -1.36, "C7": 0.98, "C8": 0.02, "N12": -1.36, "C13": 0.37}, "work_function_eV": {"clean": 5.3, "with_it": 3.69}, "d_band_centre_of_the_bonded_atoms_when_clean_eV": -1.46, "largest_move_of_a_slab_atom_Å": 0.09, "wavenumbers_cm-1": "468i 2 29 42 59 69 95 110 126 135 152 159 190 211 260 272 318 509 555 583 584 797 930 1009 1063 1087 1106 1126 1137 1252 1347 1381 1400 1416 1427 1438 1440 1442 1446 1494 1506 1666 2895 2898 2941 2947 2947 2989 2993 3013 3052", "structure_Å": "Al1 0.00 0.00 2.05; C2 -1.75 -1.81 4.02; H3 -1.84 -2.55 3.22; H4 -2.76 -1.40 4.21; H5 -1.42 -2.33 4.94; N6 -0.82 -0.79 3.61; C7 -0.48 0.29 4.33; C8 -0.98 0.57 5.71; H9 -2.01 0.95 5.65; H10 -1.00 -0.35 6.31; H11 -0.36 1.32 6.21; N12 0.32 1.09 3.61; C13 0.83 2.37 4.04; H14 1.53 2.27 4.89; H15 0.03 3.07 4.32; H16 1.39 2.81 3.20; H17 2.03 -1.24 1.44; Ru(s) -1.57 -0.69 0.01; Ru(s) 1.23 -0.71 0.05; Ru(s) -0.19 1.70 0.01"}}, "notes": ["In RPBE the top lies below the reactants or the products, so the barrier is only the rise to the higher of those."], "run_times": ["a search for a fragment's poses with the learned potential PET-MAD (81 atoms): 1,032 s on 16 vCPUs (Intel Xeon).", "a search for a step's saddles with the learned potential PET-MAD (81 atoms): 988 s on 16 vCPUs (Intel Xeon).", "rev-vdW-DF2 search for a saddle and its ends in our DFT code, with the learned potential PET-MAD choosing the steps, 2 runs (81 atoms): 491 to 1,347 s each on 16 vCPUs (Intel Xeon).", "rev-vdW-DF2 relaxation of a slab in our DFT code (64 atoms): 29 s on 16 vCPUs (AMD EPYC).", "rev-vdW-DF2 single point on a slab in our DFT code, with a search for lower electronic states, 3 runs (64 to 81 atoms): 18 to 403 s each on 16 vCPUs (AMD EPYC, Intel Xeon).", "r²SCAN+rVV10 single point on a slab in our DFT code, with a search for lower electronic states, 2 runs (64 to 81 atoms): 115 to 289 s each on 16 vCPUs (AMD EPYC, Intel Xeon).", "optB88-vdW single point on a slab in our DFT code, with a search for lower electronic states, 2 runs (64 to 81 atoms): 35 to 53 s each on 16 vCPUs (AMD EPYC).", "RPBE single point on a slab in our DFT code, with a search for lower electronic states, 2 runs (64 to 81 atoms): 31 to 78 s each on 16 vCPUs (AMD EPYC, Intel Xeon).", "searches for saddles and their ends with a learned potential, and not DFT (81 atoms): 22 s on one shared H100.", "rev-vdW-DF2 force constants of an adsorbate by finite differences in our DFT code, 3 runs (81 atoms): 535 to 1,050 s each on 16 vCPUs (AMD EPYC, Intel Xeon)."]}